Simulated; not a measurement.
{"formula": "C6H2N10O10", "space_group": "P2_1/c", "property": "spin–orbit splittings at the band edges", "method": {"name": "r²SCAN with spin–orbit coupling", "program": "dft", "known_error": "In our tests on 11 semiconductors with no atom heavier than tellurium, r²SCAN's split-off energies were typically 5% under the measured ones (in Carrier and Wei, arXiv:cond-mat/0403409), while its gaps are usually too narrow, and its spin splittings have had only one test against measurement (Sakano et al., arXiv:1205.3005)."}, "notes": ["The bands, and so the gap, were made self-consistent with spin–orbit coupling, with no atom moved.", "The crystal has an inversion, which with time reversal keeps every level twofold, so no band's spins are split.", "Coordinates of k are in the reciprocal axes of the conventional cell.", "The remaining notes are on the crystal's structure and ground state.", "In a crystal of molecules, the gap in r²SCAN+rVV10 was typically 35 to 45% narrower than by G₀W₀ in our tests."], "values": {"r²SCAN_gap_without_the_coupling_eV": 2.44, "r²SCAN_gap_with_the_coupling_eV": 2.44, "valence_top_at": "near k = (0.5, 0.25, −0.08)", "conduction_bottom_at": "zone-boundary point k = (0.5, 0, 0)", "valence_spin_splitting_meV": 0, "valence_spin_splitting_coefficient_α_eV_Å": 0, "conduction_spin_splitting_meV": 0, "conduction_spin_splitting_coefficient_α_eV_Å": 0}, "structure": {"cell": {"a": 7.219, "b": 7.395, "c": 13.47, "beta": 118.54}, "sites": [["C", "4e", 0.0294, 0.1531, 0.1024], ["C", "4e", 0.2285, 0.2425, 0.1481], ["C", "4e", 0.4057, 0.212, 0.1241], ["H", "4e", 0.4656, 0.0738, 0.1374], ["O", "4e", 0.0507, 0.154, 0.7236], ["O", "4e", 0.1925, 0.138, 0.4534], ["O", "4e", 0.3084, 0.7198, 0.7022], ["O", "4e", 0.3934, 0.5231, 0.8368], ["O", "4e", 0.457, 0.203, 0.9666], ["N", "4e", 0.0591, 0.5208, 0.4792], ["N", "4e", 0.0755, 0.719, 0.3487], ["N", "4e", 0.2379, 0.1384, 0.7211], ["N", "4e", 0.3449, 0.2358, 0.5024], ["N", "4e", 0.4129, 0.6655, 0.7983]], "relaxed_in": "r²SCAN+rVV10", "starting_structure": "a measured one from the Crystallography Open Database"}, "ground_state": {"method": "r²SCAN+rVV10", "program": "dft", "energy_above_hull_meV_per_atom": 894, "magnetic_order": "none"}, "notes_on_the_results": {"notes": ["Without the coupling, neither edge is a threefold level that lies clear of the other bands, so no split-off energy is given."]}, "run_times": {"this_property": ["r²SCAN single point, 2 runs (56 atoms): 11 s (18 k-points) and 31 s (60 k-points) on 16 vCPUs (Intel Xeon).", "r²SCAN single point with band energies, 2 runs (56 atoms, 18 k-points): 28 s (bands at 31 k-points) and 33 s (bands at 67 k-points) on 16 vCPUs (Intel Xeon).", "r²SCAN+SOC single point with band energies (56 atoms, 18 k-points, with a search for the band edges over many further k-points): 41 s on 16 vCPUs (Intel Xeon).", "Together these used 38 vCPU-minutes."]}}